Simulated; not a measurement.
{"formula": "NaCd2AlF8", "space_group": "Cmmm", "property": "spin–orbit splittings at the band edges", "method": {"name": "r²SCAN with spin–orbit coupling", "program": "dft", "known_error": "In our tests on 11 semiconductors with no atom heavier than tellurium, r²SCAN's split-off energies were typically 5% under the measured ones (in Carrier and Wei, arXiv:cond-mat/0403409), while its gaps are usually too narrow, and its spin splittings have had only one test against measurement (Sakano et al., arXiv:1205.3005)."}, "notes": ["The bands, and so the gap, were made self-consistent with spin–orbit coupling, with no atom moved.", "The crystal has an inversion, which with time reversal keeps every level twofold, so no band's spins are split.", "Coordinates of k are in the reciprocal axes of the conventional cell.", "The remaining notes are on the crystal's structure and ground state.", "The gap of a halide in r²SCAN is typically 25 to 35% too narrow, by our tests."], "values": {"r²SCAN_gap_without_the_coupling_eV": 4.98, "r²SCAN_gap_with_the_coupling_eV": 4.97, "valence_top_at": "near k = (0, 0.33, 0)", "conduction_bottom_at": "Γ", "valence_spin_splitting_meV": 0, "valence_spin_splitting_coefficient_α_eV_Å": 0, "conduction_spin_splitting_meV": 0, "conduction_spin_splitting_coefficient_α_eV_Å": 0}, "structure": {"cell": {"a": 6.881, "b": 6.906, "c": 6.745}, "sites": [["Na", "2a", 0, 0, 0], ["Cd", "4l", 0, 0.5, 0.2556], ["Al", "2d", 0, 0, 0.5], ["F", "4i", 0, 0.307, 0], ["F", "4j", 0, 0.2687, 0.5], ["F", "8o", 0.18, 0, 0.3057]], "relaxed_in": "r²SCAN", "starting_structure": "a calculated one from the Alexandria database"}, "ground_state": {"method": "r²SCAN", "program": "dft", "energy_above_hull_meV_per_atom": 42, "magnetic_order": "none"}, "notes_on_the_results": {"notes": ["Without the coupling, neither edge is a threefold level that lies clear of the other bands, so no split-off energy is given."]}, "run_times": {"this_property": ["r²SCAN+SOC single point with band energies (12 atoms, 72 k-points, with a search for the band edges over many further k-points): 12 s on 16 vCPUs (Intel Xeon)."]}}